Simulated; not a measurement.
{"formula": "Mn5GaSe8", "space_group": "F-43m", "property": "surface energy and work function", "of": {"face": "(1 1 0)", "termination": "MnSe (out of MnSe2), with Se (out of MnSe2) at 0.20 Å and Mn3GaSe4 at 1.98 Å beneath it as cut"}, "method": {"name": "r²SCAN on a slab", "program": "dft", "known_error": "In our r²SCAN tests on four faces of Fe and Ni, work functions were 0.25 to 1.0 eV too low, and Fe's mean surface energy matched measurement; other magnets' are untested."}, "notes": ["The slab was started in the crystal's magnetic order, and no other was tried at the face.", "The surface stress is rough: in our test on one face of a metal, it went from 0.8 to 1.9 N/m with the mesh and the thickness.", "The moments are sizes, for each element's outermost atoms, however deep those lie. Each is within a sphere whose radius is about 0.4 of its atom's shortest bond, so a change in that bond at the face changes the value by that alone.", "The cut isn't flat, but goes round some atoms.", "The cut breaks 9.8 Mn–Se (2.57 Å) and 2.4 Ga–Se (2.46 Å) bonds per nm², for the two new faces together.", "The slab is bare and stoichiometric. A learned potential (PET-OMat) chose its cut and starting positions, from which r²SCAN relaxed it. A reconstruction may have been missed, and no other thickness was tried.", "The remaining notes are on the crystal's structure and ground state.", "Without a U, r²SCAN can turn an insulating sulfide or selenide with moments into a metal, as r²SCAN did GaV₄S₈ in our tests, though most such metals had no gap in HSE06 either.", "r²SCAN can give a metal moments that are too large, or that the real one lacks, and can choose the wrong order.", "r²SCAN's large moments on Mn made several metals' volumes over 5% too large in our tests."], "caution": "The crystal's structure or ground state is in some doubt; see the notes after the results.", "values": {"surface_energy_J_per_m2": 0.72, "work_function_eV": 5.43, "tensile_surface_stress_averaged_over_directions_N_per_m": 0.5, "outer_atoms_move_out_from_slab_middle_A": {"Mn": -0.61, "Se": -0.2}, "moment_within_spheres_of_topmost_atoms_μB": {"Mn": 3.6}, "their_moment_within_spheres_in_the_crystal_μB": {"Mn": 4.02}}, "structure": {"cell": {"a": 10.745}, "sites": [["Mn", "4a", 0, 0, 0], ["Mn", "16e", 0.6279, 0.6279, 0.6279], ["Ga", "4c", 0.25, 0.25, 0.25], ["Se", "16e", 0.3824, 0.3824, 0.3824], ["Se", "16e", 0.8667, 0.8667, 0.8667]], "relaxed_in": "r²SCAN", "starting_structure": "a calculated one from the Alexandria database", "slab": {"atoms": 42, "thickness_A": 11.4, "surface_cell": {"a": 7.6, "b": 10.74, "gamma": 90.0}}}, "ground_state": {"method": "r²SCAN", "program": "dft", "energy_above_hull_meV_per_atom": 32, "magnetic_order": "ferrimagnetic"}, "notes_on_the_results": {"notes": ["Another cut of this face gives 0.51 J/m², as the mean of its two sides.", "The remaining notes are on the crystal's structure and ground state.", "The Mn ions lie on a symmetry axis and, by a rough count from the net moment, may have their d level partly filled, and no run started from a Jahn–Teller distortion that alternates from ion to ion. So r²SCAN could have missed a gap that needs such a distortion, or an order of the orbitals or charges."]}, "run_times": {"this_property": ["The learned potential PET-OMat, first guess at the structure, which DFT may not use (14 atoms): 11 s on 4 vCPUs (AMD EPYC).", "The learned potential PET-OMat, screening and relaxations of candidate slabs, 3 runs (at most 96 atoms): from 98 s (1 face) to 5.7 min (7 faces) on 16 vCPUs, summing to 9.8 min.", "r²SCAN relaxation in a fixed cell, 6 runs (spin-polarised, cell with vacuum): from 70 s (28 atoms, 25 k-points, 7 steps) to 20 min (56 atoms, 15 k-points, 20 steps) on 16 vCPUs, summing to 41 min.", "r²SCAN single point, 11 runs (spin-polarised): from 43 s (28 atoms, 64 k-points, cell with vacuum) to 8.5 min (56 atoms, 40 k-points, cell with vacuum) on 16 vCPUs (AMD EPYC), summing to 40 min.", "Together these used 24 vCPU-hours.", "These runs were for 6 cuts of its faces together."]}}